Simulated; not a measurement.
{"formula": "BaCu2GeS4", "space_group": "I222", "property": "Bader charges", "method": {"name": "r²SCAN, with Bader's analysis of the density", "program": "our DFT code", "known_error": "In our tests on over 100 crystals, our DFT code's and VASP's mean charges of an element differed by 0.01 e in the median, and by about 0.3 e at most, in perchlorates, where our DFT code's match a calculation with all the electrons."}, "notes": ["A Bader charge is not an oxidation state: in a salt it's usually smaller, and in an alloy it also counts how the atoms share the space.", "Our own script averages the atoms' charges, and gives any maximum of the density on a bond between two like atoms of a non-metal or metalloid to those atoms.", "The remaining notes are on the crystal's structure and ground state.", "r²SCAN puts Cu's and Ag's filled d levels too high, so such a compound's gap is typically 0.6 to 1.1 eV too narrow, and can close."], "values": {"mean_charges_e": {"Ba": 1.54, "Cu": 0.43, "Ge": 1.41, "S": -0.95}, "mean_basin_volumes_Å3": {"Ba": 27.0, "Cu": 16.4, "Ge": 12.7, "S": 27.8}}, "structure": {"cell": {"a": 6.201, "b": 7.338, "c": 8.093}, "sites": [["Ba", "2a", 0, 0, 0], ["Cu", "4j", 0, 0.5, 0.163], ["Ge", "2c", 0, 0, 0.5], ["S", "8k", 0.2118, 0.1702, 0.6618]], "relaxed_in": "r²SCAN", "starting_structure": "a calculated one from the Alexandria database"}, "ground_state": {"method": "r²SCAN", "program": "our DFT code", "energy_above_hull_meV_per_atom": 38, "magnetic_order": "none"}, "notes_on_the_results": {"notes": ["The remaining notes are on the crystal's structure and ground state.", "The crystal lies 38 meV per atom above another structure of this formula, one from the Materials Project in space group P3_121."]}, "run_times": {"this_property": ["Our DFT code, r²SCAN single point with Bader charges (8 atoms, 6×6×6 k-mesh): 30 s on 4 vCPUs (Intel Xeon)."]}}